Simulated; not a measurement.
{"formula": "CoPtGe4", "space_group": "R-3m", "property": "relaxed structure and formation energy", "method": {"name": "r²SCAN", "program": "dft", "known_error": "On alloys and other crystals with few anions or none in our tests, it missed measured formation enthalpies by 0.05 eV per atom and volumes by 1.5% on average. Its competing phases and elements may have used any of our builds. Put on one zero, their energies agreed within 0.13 meV per atom in nine of ten, but about one magnetic run in fifty ended in another state."}, "notes": ["The values with spin–orbit coupling rest on a further run, with no atom moved. All the others leave it out.", "The hull is built from a list of measured and predicted phases of these elements, in the same method. Most of those were relaxed by a learned potential and then loosely by DFT, which in a few left the potential's cell as it was.", "In our tests the cohesive energies of 22 transition metals missed by 0.4 eV per atom on average, and a compound carries its elements' errors in proportion.", "The states at the Fermi level are averaged over about 0.1 eV.", "A label such as Ge1 counts that element's sites, in the structure's order.", "The formation energy is relative to ferromagnetic fcc Co (lower in r²SCAN than its usual form), fcc Pt and diamond Ge.", "Our list of phases has no other structure of this formula, so none was compared.", "r²SCAN puts the magnetic metals Cr, Fe and Co too low in energy beside many of their compounds, so one that has been made can seem unstable, most of all where that element is among its competing phases. In our tests, the formation energies of CoSb, Co₂P, Zr₂Co, HfCo₂, FeGe, FeSi and Cr₃Si lay about 0.1 to 0.2 eV per atom above measured ones, but those of Pt's alloys with Cr or Fe (CrPt₃, FePt, FePt₃ and Fe₃Pt) lay about as far below."], "values": {"formation_energy_eV_per_atom": -0.151, "energy_above_hull_meV_per_atom": 57, "cohesive_energy_eV_per_atom": 4.47, "band_gap_eV": 0.0, "states_at_fermi_level_per_eV_per_atom": 0.23, "unenhanced_sommerfeld_coefficient_mJ_per_K2_per_mol_of_atoms": 0.53, "density_g_per_cm3": 9.23, "volume_Å3_per_atom": 16.33, "magnetic_order": "none", "formation_energy_with_spin_orbit_eV_per_atom": -0.147, "band_gap_with_spin_orbit_eV": 0.0, "states_at_fermi_level_with_spin_orbit_per_eV_per_atom": 0.23, "dimensions_of_bonding": 3, "is_polar": false, "nearest_neighbours_Å": {"Co–Ge": 2.39, "Pt–Ge": 2.56}, "neighbours": {"Co": "8 Ge (2 at 2.39 and 6 at 2.46 Å) [cube]", "Pt": "8 Ge (6 at 2.56 and 2 at 2.67 Å) [cube]", "Ge1": "1 Co at 2.39 Å, 3 Pt at 2.56 Å and 3 Ge at 2.86 Å", "Ge2": "3 Co at 2.46 Å, 1 Pt at 2.67 Å and 6 Ge (3 at 2.79 and 3 at 2.86 Å)"}, "lowest_mixture_of_other_formulas": [{"formula": "CoPtGe2", "space_group": "P2_1/m", "share_of_atoms": 0.667, "formation_energy_eV_per_atom": -0.311, "structure_is_by_analogy": true}, {"formula": "Ge", "share_of_atoms": 0.333}], "energy_above_that_mixture_meV_per_atom": 57}, "structure": {"cell": {"a": 4.062, "c": 20.569}, "sites": [["Co", "3a", 0, 0, 0], ["Pt", "3b", 0, 0, 0.5], ["Ge", "6c", 0, 0, 0.1163], ["Ge", "6c", 0, 0, 0.37]], "relaxed_in": "r²SCAN", "before_relaxation": {"source": "a guess, made by putting other elements into a known structure and scaling its cell", "space_group": "R-3m", "cell": {"a": 4.088, "c": 20.043}, "sites": [["Co", "3a", 0, 0, 0], ["Pt", "3b", 0, 0, 0.5], ["Ge", "6c", 0, 0, 0.1231], ["Ge", "6c", 0, 0, 0.373]]}}, "notes_on_the_results": {"notes": ["DFT reaches this structure both by itself and after a learned potential has taken the relaxation's first steps. No distortion of lower symmetry was looked for, except any that an order of spins or orbitals brings, so the crystal may be unstable against one.", "No lower state came from starting with parallel or opposed spins."]}, "run_times": {"relaxation_and_ground_state": ["The learned potential PET-OMat, first guess at the structure, which DFT may not use (6 atoms): 8 s on 4 vCPUs (AMD EPYC).", "r²SCAN single point, 8 runs: from 7 s (6 atoms, 108 k-points, spin-polarised) to 18 s (12 atoms, 196 k-points, spin-polarised, light settings) on 4 vCPUs (AMD EPYC), summing to 83 s.", "r²SCAN single point, 2 runs (12 atoms, 196 k-points, spin-polarised, light settings): 12 to 15 s each on 16 vCPUs (AMD EPYC).", "r²SCAN relaxation, 2 runs (6 atoms): 11 s (196 k-points, 5 steps) and 17 s (400 k-points, 8 steps) on 4 vCPUs (AMD EPYC).", "r²SCAN single point with band energies (6 atoms, 500 k-points, bands at 213 k-points): 16 s on 4 vCPUs (AMD EPYC).", "r²SCAN single point with density of states (6 atoms, 196 k-points, 1,568-point k-mesh for the density of states): 13 s on 4 vCPUs (AMD EPYC).", "r²SCAN+SOC single point with density of states (6 atoms, 196 k-points, 1,568-point k-mesh for the density of states): 13 s on 16 vCPUs (AMD EPYC).", "Together these used 21 vCPU-minutes."]}}